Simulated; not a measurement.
{"formula": "Ge2SeS3", "space_group": "Cm", "property": "surface energy and band edges", "of": {"face": "(1 0 0)", "terminations": ["2 S, with 2 Ge at 1.14 Å beneath it as cut", "SeS, with 2 Ge at 1.15 Å beneath it as cut"]}, "method": {"name": "r²SCAN+rVV10 on a slab", "program": "dft"}, "notes": ["The cut breaks no bond between nearest neighbours.", "The slab's two sides differ, so its energy and stress are their means, and any pair of numbers is in the order of the terminations.", "The slab is bare and stoichiometric. A learned potential (PET-OMat) chose its cut.", "The remaining notes are on the crystal's structure and ground state.", "The gap in r²SCAN+rVV10 is typically 20 to 30% too narrow, by our tests."], "caution": "Some of these results are doubtful; see the notes after them.", "values": {"mean_surface_energy_J_per_m2": null, "ionisation_energy_eV": null, "electron_affinity_eV": null}, "structure": {"cell": {"a": 10.684, "b": 5.924, "c": 6.087, "beta": 123.72}, "sites": [["Ge", "4b", 0, 0.2481, 0], ["Se", "2a", 0.367, 0, 0.6424], ["S", "2a", 0.1325, 0, 0.9321], ["S", "2a", 0.6237, 0, 0.3258], ["S", "2a", 0.8732, 0, 0.0813]], "relaxed_in": "r²SCAN+rVV10", "starting_structure": "a calculated one from the Open Quantum Materials Database", "slab": {"atoms": 36, "thickness_A": 26.7, "surface_cell": {"a": 5.92, "b": 6.09, "gamma": 90.0}}}, "ground_state": {"method": "r²SCAN+rVV10", "program": "dft", "energy_above_hull_meV_per_atom": 42, "magnetic_order": "none"}, "notes_on_the_results": {"notes": ["As cut, the slab has an electric field inside, from a polar cut or from charge that passes between its sides, and it wasn't relaxed. Another termination of this face needn't have one. Such a field tilts a slab's levels, and makes its energy depend on its thickness. So its figures are unreliable, and none is given as a value."], "on_the_method": {"known_error": "None applies, since it gives no value."}}, "run_times": {"this_property": ["The learned potential PET-OMat, first guess at the structure, which DFT may not use (6 atoms): 7 s on 4 vCPUs (Intel Xeon).", "The learned potential PET-OMat, screening and relaxations of candidate slabs, 5 runs (at most 128 atoms): from 38 s (1 face) to 2.4 min (13 faces) on 16 vCPUs, summing to 5.8 min.", "r²SCAN+rVV10 single point, 9 runs (cell with vacuum): from 17 s (24 atoms, 16 k-points) to 30 s (42 atoms, 12 k-points) on 16 vCPUs (AMD EPYC), summing to 3.6 min.", "r²SCAN+rVV10 single point, 7 runs: from 11 s (6 atoms, 96 k-points) to 28 s (18 atoms, 16 k-points, cell with vacuum) on 4 vCPUs (AMD EPYC), summing to 1.9 min.", "r²SCAN+rVV10 relaxation in a fixed cell, 4 runs (9 k-points, cell with vacuum): from 17 s (18 atoms, 5 steps) to 44 s (42 atoms, 5 steps) on 16 vCPUs (AMD EPYC), summing to 2.0 min.", "r²SCAN+rVV10 single point with band energies, 2 runs (cell with vacuum): 49 s (42 atoms, 8 k-points, bands at 18 k-points) and 51 s (30 atoms, 16 k-points, bands at 26 k-points) on 16 vCPUs (AMD EPYC).", "r²SCAN+rVV10 single point with band energies, 2 runs (6 atoms, bands at 1 k-point): 8 s (48 k-points) and 10 s (60 k-points) on 4 vCPUs (AMD EPYC).", "HSE06 single point with band energies (6 atoms, 60 k-points, bands at 3 k-points): 19 s on 16 vCPUs (AMD EPYC).", "HSE06 single point, 2 runs (9 k-points, cell with vacuum): 3.0 min (18 atoms) and 24 min (30 atoms) on 16 vCPUs (AMD EPYC).", "Together these used 11 vCPU-hours.", "These runs were for 5 cuts of its faces together."]}}